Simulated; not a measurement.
{"formula": "RbPaTiO5", "space_group": "C2/c", "property": "Bader charges", "method": {"name": "r²SCAN, with Bader's analysis of the density", "program": "our DFT code", "known_error": "In our tests on over 100 crystals, our DFT code's and VASP's mean charges of an element differed by 0.01 e in the median, and by about 0.3 e at most, in perchlorates, where our DFT code's match a calculation with all the electrons."}, "notes": ["A Bader charge is not an oxidation state: in a salt it's usually smaller, and in an alloy it also counts how the atoms share the space.", "Our own script averages the atoms' charges, and gives any maximum of the density on a bond between two like atoms of a non-metal or metalloid to those atoms.", "The values leave out spin–orbit coupling.", "The remaining notes are on the crystal's structure and ground state.", "Few compounds of Pa have been made, so a missing competing phase is likelier than usual.", "Where empty 5f levels set the gap, that in r²SCAN can be far narrower than a hybrid functional's, and we haven't tested it against measurement.", "With spin–orbit coupling a gap in r²SCAN is usually too narrow, so it needn't be nearer the real one than the gap without."], "values": {"mean_charges_e": {"Rb": 0.86, "Pa": 3.02, "Ti": 2.24, "O": -1.22}, "mean_basin_volumes_Å3": {"Rb": 25.1, "Pa": 16.1, "Ti": 8.7, "O": 17.8}}, "structure": {"cell": {"a": 7.575, "b": 10.021, "c": 8.102, "beta": 115.34}, "sites": [["Rb", "4e", 0, 0.3333, 0.25], ["Pa", "4a", 0, 0, 0], ["Ti", "4e", 0, 0.6895, 0.25], ["O", "4e", 0, 0.0612, 0.25], ["O", "8f", 0.0828, 0.2027, 0.6134], ["O", "8f", 0.1965, 0.4213, 0.8935]], "relaxed_in": "r²SCAN", "starting_structure": "a calculated one from the Alexandria database"}, "ground_state": {"method": "r²SCAN", "program": "our DFT code", "energy_above_hull_meV_per_atom": 35, "magnetic_order": "none"}, "run_times": {"this_property": ["Our DFT code, r²SCAN single point with Bader charges (16 atoms, 150 k-points): 15 s on 16 vCPUs (Intel Xeon)."]}}